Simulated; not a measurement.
{"formula": "K3Sr2PuO6", "space_group": "C2/m", "property": "effective masses", "method": {"name": "r²SCAN without spin–orbit coupling or phonons, as the bare bands' conductivity masses, averaged over each edge's carriers at 300 K", "program": "The DFT code and BoltzTraP2 26.3.1"}, "notes": ["A carrier's mass is the harmonic mean over directions.", "The distance to the next band is the least at one k-point, among the states within 0.1 eV of the edge.", "The masses are averaged over magnetic domains.", "The moments are held in their order, which a real crystal may have lost at 300 K. Another order, even of nearly the same energy, can halve or double a heavy mass.", "Values are capped at 50 mₑ. A heavier mass is only rough, and the interpolation's noise can make it far too light.", "In reality an actinide's 5f bands are much changed by spin–orbit coupling and by correlation, which are left out, so the figures for any edge that is made of them are only a rough guide.", "The remaining notes are on the crystal's structure and ground state.", "A partly filled 5f shell has several states in r²SCAN, and a calculation can end in one that is up to 0.1 eV per atom above the lowest, with another gap and another ranking of the magnetic orders.", "r²SCAN puts the filled 5f levels of plutonium too high and the empty ones too low, so the real gap may be much wider than r²SCAN's, as it was by 1.5 to 2 eV in our tests of three dioxides.", "r²SCAN can choose the wrong magnetic order, or give one to a crystal that really has none."], "caution": "Some of these results are doubtful; see the notes after them.", "structure": {"cell": {"a": 6.26, "b": 10.839, "c": 6.522, "beta": 108.83}, "sites": [["K", "2a", 0, 0, 0], ["K", "4g", 0, 0.3337, 0], ["Sr", "4h", 0, 0.1668, 0.5], ["Pu", "2d", 0, 0.5, 0.5], ["O", "4i", 0.2745, 0, 0.6916], ["O", "8j", 0.2102, 0.3546, 0.6938]], "relaxed_in": "r²SCAN", "starting_structure": "a calculated one from the Alexandria database"}, "values": {"electron_mass_mₑ": "over 50", "electron_masses_by_direction_mₑ": {"along c": "over 50", "along b": "over 50", "normal to the bc plane": "over 50"}, "electron_density_of_states_mass_mₑ": 30, "effective_density_of_conduction_states_at_300_K_per_cm3": 4e+21, "distance_to_the_next_conduction_band_of_its_spin_eV": 0.39, "hole_mass_mₑ": 14, "hole_masses_by_direction_mₑ": {"along b": 6.9, "at 7° from a": 19, "at 7° from the normal to the ab plane": "over 50"}, "hole_density_of_states_mass_mₑ": 15, "effective_density_of_valence_states_at_300_K_per_cm3": 1.5e+21, "distance_to_the_next_valence_band_of_its_spin_eV": 0.0}, "ground_state": {"method": "r²SCAN", "program": "dft", "energy_above_hull_meV_per_atom": 0, "magnetic_order": "antiferromagnetic"}, "notes_on_the_results": {"notes": ["Electrons: 660 mₑ along c, 8700 along b and 21000 normal to the bc plane, with a harmonic mean of 1800. Their density-of-states mass, with all bands and valleys, is 29.5 mₑ. At the edge's own wavevector, the next band of its spin lies 0.39 eV higher. Among the states within 0.1 eV of the edge, that vertical distance is no smaller.", "Holes: 6.90 mₑ along b, 19.4 at 7° from a and 73 at 7° from the normal to the ab plane, with a harmonic mean of 14.3. Their density-of-states mass, with all bands and valleys, is 15.3 mₑ. At the edge's own wavevector, the next band of its spin lies 0.05 eV lower. Among the states within 0.1 eV of the edge, that vertical distance falls to zero.", "The gap of these bands, 1.38 eV, is well under HSE06's, 3.16, so their edges may be other states than the real ones, or have other shapes.", "The magnetic cell is twice as large as the crystal's primitive cell. That folds the bands, so the next band can be the same one, brought from another wavevector.", "The remaining notes are on the crystal's structure and ground state.", "The ground state's moments on plutonium are the spins alone, without the orbital moments that spin–orbit coupling brings. The real moments on plutonium, and their order, may be quite different, or they may vanish."], "on_the_method": {"known_error": "We have no test on magnets or on bands as narrow as its electrons' and holes', whose masses depend strongly on the functional, and whose real carriers often hop as small polarons."}}, "run_times": {"this_property": ["r²SCAN single point with band energies, 5 runs (24 atoms, 108 k-points, spin-polarised): from 3.7 min (bands at 74 k-points) to 11 min (bands at 320 k-points) on 16 vCPUs, summing to 42 min.", "BoltzTraP2, band interpolation and Boltzmann transport (24 atoms, 10 bands, 324 irreducible k-points): 5 s on 4 vCPUs (Intel Xeon).", "Together these used 11 vCPU-hours."]}}